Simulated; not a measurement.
{"formula": "SrPt2O6", "space_group": "P-31m", "property": "band gap", "method": {"name": "HSE06, without phonons or spin–orbit coupling", "program": "dft", "known_error": "In our tests HSE06 left no gap in two magnets that are measured to have one of about 1 eV or more."}, "notes": ["The calculation keeps the crystal's symmetry, so it could miss a gap that needs orbitals or charges to order, or atoms to pair.", "Spin–orbit coupling, which is left out, can open a gap in a partly filled 4d or 5d shell.", "The remaining notes are on the crystal's structure and ground state.", "Without a U, r²SCAN can turn an insulating oxide or halide with moments into a metal.", "The magnetic orders were compared without spin–orbit coupling, which is strong on Pt, and can change which is lowest.", "r²SCAN can give a metal moments that are too large, or that the real one lacks, and can choose the wrong order."], "values": {"band_gap_eV": 0.0, "sizes_of_the_largest_moments_within_atomic_spheres_μB": {"Pt": 0.32, "O": 0.18}}, "structure": {"cell": {"a": 5.247, "c": 5.334}, "sites": [["Sr", "1a", 0, 0, 0], ["Pt", "2d", "1/3", "2/3", 0.5], ["O", "6k", 0.3731, 0, 0.298]], "relaxed_in": "r²SCAN", "starting_structure": "a calculated one from the Alexandria database"}, "ground_state": {"method": "r²SCAN", "program": "dft", "energy_above_hull_meV_per_atom": 52, "band_gap_eV": 0.0, "band_gap_with_spin_orbit_eV": 0.0, "magnetic_order": "antiferromagnetic"}, "notes_on_the_results": {"notes": ["The bands touch, cross or nearly do, so any gap is under 0.05 eV.", "The band edges aren't followed once the gap has closed, so how far the bands overlap or have crossed is unknown.", "The remaining notes are on the crystal's structure and ground state.", "Spin–orbit coupling takes the ground state's density of states at the Fermi level from 0.13 to 0.39 per eV per atom."]}, "run_times": {"this_property": ["HSE06 single point with band energies (18 atoms, 75 k-points, bands at 8 k-points, spin-polarised): 88 s on 16 vCPUs (AMD EPYC).", "PBEsol+U single point, 6 runs (18 atoms, 12 k-points, spin-polarised): 7 to 11 s each on 4 vCPUs (AMD EPYC), summing to 54 s.", "PBEsol+U search for the lowest filling of the orbitals (18 atoms, 12 k-points, spin-polarised, light settings): 11 s on 4 vCPUs (AMD EPYC).", "HSE06 single point with band energies (18 atoms, 75 k-points, bands at 8 k-points, spin-polarised): 5.9 min on 16 vCPUs (AMD EPYC).", "Together these used 2.0 vCPU-hours."]}}